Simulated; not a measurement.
{"formula": "Mn2P2O7", "space_group": "P2_1/c", "property": "phonon spectrum", "method": {"name": "harmonic phonons by finite displacements in r²SCAN+U", "program": "The DFT code for the forces and phonopy 4.13 for the interpolation, with our own scripts for the force constants and sums", "known_error": "In our tests of r²SCAN on magnetic insulators, mostly with a U, the highest optical frequency at Γ, without any longitudinal shift, was typically 1% from the measured one and at worst 35% (17 crystals), and the entropy, which lacks the spins' part, up to 22% too low (4)."}, "notes": ["The force constants are from frozen waves at 8 distinct wavevectors, on a superlattice that is at least 9 Å across.", "The LO–TO splitting is from Born charges and ε∞ found by perturbation theory with PBEsol+U, on the crystal as relaxed in PBEsol+U, with a U of 3.9 eV on Mn, so the longitudinal modes and the highest frequency are less sure than the rest.", "The optical frequencies at Γ are without the shift of the longitudinal modes.", "On a superlattice under 10 Å across the displacements may be off by 5% or more, since it has few of the long waves on which they rest.", "The sums over the modes are given whether or not the crystal survives to each temperature, and leave out anharmonicity, thermal expansion and the spins' part.", "An instability between the calculated wavevectors could be missed, as could a weak one to a uniform strain.", "The Debye temperature is that of a Debye spectrum with the same mean frequency, and can lie far from the usual one, which rests on the sound waves.", "The dispersion's lines are in the reciprocal axes of the conventional cell, and run from Γ up to the wave that doubles the primitive cell. A point with * is interpolated, which is least sure for the lowest branches, and can make a real mode imaginary. At ζ = 0 the longitudinal modes have their shift for that direction. On a superlattice under 10 Å across, a low mode with * can be off by half or more, as one was in our test of HfVGe.", "Wavevectors q are in the reciprocal axes of the conventional cell.", "The remaining notes are on the crystal's structure and ground state.", "In our tests on oxides of divalent Mn or Ni, the gap in r²SCAN with a U was mostly too narrow, by up to 1.8 eV.", "r²SCAN+U can choose the wrong magnetic order, or give one to a crystal that really has none."], "structure": {"cell": {"a": 4.547, "b": 10.328, "c": 5.407, "beta": 97.12}, "sites": [["Mn", "4e", 0.3975, 0.1534, 0.5899], ["P", "4e", 0.1418, 0.6103, 0.35], ["O", "2a", 0, 0, 0], ["O", "4e", 0.1133, 0.1977, 0.2533], ["O", "4e", 0.2878, 0.5442, 0.1438], ["O", "4e", 0.3703, 0.6781, 0.5357]], "relaxed_in": "r²SCAN+U (U = 1.7 eV on Mn)", "starting_structure": "a calculated one from the Alexandria database"}, "values": {"has_imaginary_modes": false, "highest_frequency_cm-1": 1212, "optical_frequencies_at_gamma_cm-1": [75, 84, 87, 113, 113, 120, 121, 127, 150, 151, 173, 173, 193, 198, 200, 202, 212, 217, 223, 235, 237, 251, 259, 281, 286, 305, 317, 355, 365, 371, 380, 406, 414, 428, 433, 441, 483, 511, 513, 522, 522, 526, 539, 543, 565, 571, 590, 704, 705, 932, 950, 1033, 1037, 1052, 1075, 1076, 1092, 1092, 1093, 1096, 1103, 1104, 1170], "highest_longitudinal_frequency_at_gamma_cm-1": 1203, "frequencies_at_zone_boundary_cm-1": {"q = (1/2, 1/2, 1/2)": [51, 51, 87, 87, 109, 109, 123, 123, 134, 134, 140, 140, 164, 164, 168, 168, 199, 199, 199, 199, 223, 223, 248, 248, 265, 265, 300, 300, 303, 303, 339, 339, 378, 378, 403, 403, 418, 418, 429, 429, 512, 512, 536, 536, 549, 549, 551, 551, 573, 573, 710, 710, 941, 941, 1032, 1032, 1062, 1062, 1090, 1090, 1108, 1108, 1122, 1122, 1135, 1135], "q = (0, 1/2, 0)": [55, 55, 65, 65, 94, 94, 106, 106, 120, 120, 136, 136, 163, 163, 167, 167, 194, 194, 201, 201, 218, 218, 258, 258, 265, 265, 289, 289, 314, 314, 359, 359, 381, 381, 405, 405, 424, 424, 470, 470, 511, 511, 522, 522, 542, 542, 567, 567, 594, 594, 705, 705, 949, 949, 1035, 1035, 1076, 1076, 1089, 1089, 1096, 1096, 1097, 1097, 1175, 1175], "q = (1/2, 0, 1/2)": [58, 58, 96, 96, 108, 108, 125, 125, 132, 132, 139, 139, 163, 163, 172, 172, 185, 185, 197, 197, 224, 224, 252, 252, 262, 262, 300, 300, 305, 305, 341, 341, 376, 376, 402, 402, 418, 418, 430, 430, 511, 511, 533, 533, 548, 548, 555, 555, 572, 572, 710, 710, 941, 941, 1032, 1032, 1062, 1062, 1092, 1092, 1107, 1107, 1115, 1115, 1141, 1141], "q = (1/2, 0, 0)": [68, 74, 97, 100, 109, 117, 127, 128, 143, 145, 151, 153, 175, 177, 185, 186, 190, 193, 209, 214, 218, 224, 234, 247, 249, 251, 264, 268, 307, 323, 343, 352, 384, 386, 393, 404, 406, 422, 437, 451, 507, 524, 527, 536, 540, 546, 549, 565, 569, 575, 705, 710, 944, 956, 1024, 1025, 1064, 1067, 1072, 1075, 1083, 1091, 1116, 1117, 1162, 1212], "q = (1/2, 1/2, 0)": [83, 83, 93, 93, 114, 114, 129, 129, 133, 133, 154, 154, 174, 174, 183, 183, 201, 201, 204, 204, 238, 238, 243, 243, 247, 247, 257, 257, 311, 311, 344, 344, 390, 390, 398, 398, 414, 414, 445, 445, 510, 510, 539, 539, 546, 546, 559, 559, 567, 567, 707, 707, 949, 949, 1026, 1026, 1067, 1067, 1076, 1076, 1084, 1084, 1112, 1112, 1190, 1190], "q = (0, 0, 1/2)": [83, 83, 105, 105, 109, 109, 118, 118, 130, 130, 157, 157, 170, 170, 188, 188, 195, 195, 201, 201, 217, 217, 236, 236, 257, 257, 281, 281, 301, 301, 353, 353, 394, 394, 411, 411, 428, 428, 450, 450, 510, 510, 516, 516, 530, 530, 566, 566, 584, 584, 709, 709, 953, 953, 1032, 1032, 1056, 1056, 1076, 1076, 1095, 1095, 1129, 1129, 1166, 1166], "q = (0, 1/2, 1/2)": [91, 91, 100, 100, 106, 106, 115, 115, 143, 143, 143, 143, 174, 174, 183, 183, 192, 192, 218, 218, 221, 221, 232, 232, 258, 258, 274, 274, 296, 296, 357, 357, 390, 390, 423, 423, 424, 424, 448, 448, 508, 508, 516, 516, 540, 540, 551, 551, 587, 587, 710, 710, 953, 953, 1032, 1032, 1057, 1057, 1073, 1073, 1106, 1106, 1112, 1112, 1173, 1173]}, "dispersion_cm-1": {"(ζ, 0, 0)": {"ζ = 0": [0, 0, 0, 78, 84, 87, 113, 113, 120, 121, 127, 151, 165, 173, 173, 195, 198, 200, 202, 217, 220, 223, 235, 251, 259, 274, 281, 305, 315, 317, 355, 365, 371, 380, 406, 414, 428, 433, 443, 483, 513, 522, 522, 523, 526, 539, 543, 565, 571, 596, 704, 705, 932, 960, 1033, 1037, 1052, 1076, 1084, 1091, 1092, 1096, 1103, 1104, 1170, 1204], "ζ = 1/4*": [63, 68, 81, 92, 100, 103, 109, 119, 121, 128, 134, 153, 154, 176, 177, 183, 187, 197, 206, 216, 221, 227, 247, 248, 257, 260, 276, 299, 308, 321, 350, 353, 379, 380, 402, 402, 418, 430, 436, 474, 508, 520, 526, 534, 535, 540, 544, 564, 574, 585, 704, 708, 944, 951, 1028, 1030, 1064, 1064, 1075, 1077, 1088, 1102, 1113, 1115, 1161, 1208], "ζ = 1/2": [68, 74, 97, 100, 109, 117, 127, 128, 143, 145, 151, 153, 175, 177, 185, 186, 190, 193, 209, 214, 218, 224, 234, 247, 249, 251, 264, 268, 307, 323, 343, 352, 384, 386, 393, 404, 406, 422, 437, 451, 507, 524, 527, 536, 540, 546, 549, 565, 569, 575, 705, 710, 944, 956, 1024, 1025, 1064, 1067, 1072, 1075, 1083, 1091, 1116, 1117, 1162, 1212]}, "(0, ζ, 0)": {"ζ = 0": [0, 0, 0, 75, 84, 89, 113, 115, 120, 121, 127, 150, 157, 173, 173, 193, 200, 201, 202, 212, 217, 223, 235, 237, 259, 281, 286, 290, 305, 324, 355, 365, 371, 380, 406, 415, 428, 433, 441, 485, 511, 513, 522, 522, 539, 543, 565, 571, 590, 594, 704, 705, 949, 950, 1033, 1037, 1075, 1076, 1086, 1091, 1093, 1096, 1096, 1103, 1170, 1175], "ζ = 1/4*": [29, 36, 55, 76, 83, 83, 110, 114, 118, 121, 128, 153, 158, 170, 175, 178, 187, 199, 202, 207, 217, 221, 246, 251, 261, 275, 285, 293, 308, 320, 356, 363, 375, 381, 404, 417, 418, 429, 454, 480, 511, 512, 522, 522, 540, 543, 565, 570, 592, 594, 705, 705, 949, 950, 1033, 1036, 1075, 1076, 1087, 1092, 1093, 1097, 1097, 1101, 1172, 1176], "ζ = 1/2": [55, 55, 65, 65, 94, 94, 106, 106, 120, 120, 136, 136, 163, 163, 167, 167, 194, 194, 201, 201, 218, 218, 258, 258, 265, 265, 289, 289, 314, 314, 359, 359, 381, 381, 405, 405, 424, 424, 470, 470, 511, 511, 522, 522, 542, 542, 567, 567, 594, 594, 705, 705, 949, 949, 1035, 1035, 1076, 1076, 1089, 1089, 1096, 1096, 1097, 1097, 1175, 1175]}, "(0, 0, ζ)": {"ζ = 0": [0, 0, 0, 80, 84, 87, 113, 116, 120, 121, 127, 151, 160, 173, 173, 198, 200, 201, 202, 213, 217, 223, 235, 237, 251, 259, 281, 305, 317, 333, 355, 365, 371, 380, 406, 414, 428, 433, 441, 483, 511, 513, 522, 522, 526, 543, 560, 565, 571, 610, 704, 705, 932, 969, 1033, 1037, 1052, 1076, 1090, 1091, 1092, 1096, 1103, 1104, 1168, 1182], "ζ = 1/4*": [58, 58, 76, 92, 96, 101, 114, 117, 122, 131, 142, 153, 161, 174, 177, 186, 192, 194, 204, 213, 220, 226, 229, 242, 250, 261, 279, 295, 309, 320, 353, 361, 384, 385, 408, 413, 428, 430, 441, 472, 510, 511, 519, 520, 530, 536, 559, 565, 579, 598, 703, 711, 939, 966, 1032, 1034, 1055, 1066, 1074, 1086, 1094, 1095, 1108, 1140, 1155, 1178], "ζ = 1/2": [83, 83, 105, 105, 109, 109, 118, 118, 130, 130, 157, 157, 170, 170, 188, 188, 195, 195, 201, 201, 217, 217, 236, 236, 257, 257, 281, 281, 301, 301, 353, 353, 394, 394, 411, 411, 428, 428, 450, 450, 510, 510, 516, 516, 530, 530, 566, 566, 584, 584, 709, 709, 953, 953, 1032, 1032, 1056, 1056, 1076, 1076, 1095, 1095, 1129, 1129, 1166, 1166]}}, "density_of_states": {"bin_width_cm-1": 100, "percent_of_modes": [7, 21, 15, 9, 9, 15, 0, 3, 0, 3, 11, 7, 0]}, "mean_frequency_cm-1": 474, "mean_frequency_by_element_cm-1": {"Mn": 185, "P": 643, "O": 509}, "debye_temperature_of_the_mean_frequency_K": 910, "widest_gap_cm-1": 214, "branch_groups": [{"branches": 32, "range_cm-1": [0, 365], "kinetic_energy_percent": {"O": 53, "Mn": 36, "P": 11}}, {"branches": 8, "range_cm-1": [371, 485], "kinetic_energy_percent": {"O": 92}}, {"branches": 10, "range_cm-1": [504, 618], "kinetic_energy_percent": {"O": 72, "P": 26}}, {"branches": 2, "range_cm-1": [702, 718], "kinetic_energy_percent": {"P": 60, "O": 40}}, {"branches": 2, "range_cm-1": [932, 988], "kinetic_energy_percent": {"O": 87, "P": 13}}, {"branches": 2, "range_cm-1": [1024, 1038], "kinetic_energy_percent": {"O": 78, "P": 21}}, {"branches": 10, "range_cm-1": [1052, 1212], "kinetic_energy_percent": {"O": 64, "P": 35}}], "zero_point_energy_meV_per_atom": 88.2, "vibrational_free_energy_meV_per_atom": {"50 K": 88, "100 K": 87, "200 K": 78, "298 K": 63, "600 K": -14, "1000 K": -169}, "vibrational_entropy_J_per_K_mol_atoms": {"50 K": 1.2, "100 K": 4.5, "200 K": 11.5, "298 K": 17.5, "600 K": 31.0, "1000 K": 42.7}, "isochoric_heat_capacity_J_per_K_mol_atoms": {"50 K": 2.7, "100 K": 7.2, "200 K": 13.2, "298 K": 16.7, "600 K": 21.7, "1000 K": 23.6}, "isochoric_specific_heat_at_298_K_J_per_g_K": 0.646, "mean_on_site_force_constant_N_per_m": {"Mn": 136, "P": 1003, "O": 354}, "rms_displacement_along_one_axis_at_298_K_Å": {"Mn": 0.087, "P": 0.071, "O": 0.107}, "rms_displacement_along_one_axis_at_0_K_Å": {"Mn": 0.045, "P": 0.04, "O": 0.061}, "rms_displacement_by_axis_at_298_K_Å": {"Mn": {"a": 0.096, "b": 0.081, "c": 0.083}, "P": {"a": 0.069, "b": 0.07, "c": 0.074}, "O": {"a": 0.105, "b": 0.108, "c": 0.108}}}, "ground_state": {"method": "r²SCAN+U", "program": "dft", "energy_above_hull_meV_per_atom": 0, "magnetic_order": "antiferromagnetic"}, "notes_on_the_results": {"notes": ["The zone's boundary is listed only where a wave doubles the cell. The softest mode there has 80% of its kinetic energy on O and 11% on Mn. O moves furthest.", "The forces are those of its calculated antiferromagnetic order at 0 K."]}, "run_times": {"this_property": ["r²SCAN+U single point, 159 runs (spin-polarised): from 12 s (44 atoms, 24 k-points) to 1.7 min (88 atoms, 12 k-points) on 16 vCPUs, summing to 1.7 h.", "PBEsol+U single point, 2 runs (44 atoms, spin-polarised): 9 s (20 k-points) and 40 s (84 k-points) on 16 vCPUs (Intel Xeon).", "PBEsol+U relaxation (44 atoms, 20 k-points, spin-polarised, 6 steps): 11 s on 16 vCPUs (AMD EPYC).", "PBEsol+U single point with band energies, 2 runs (44 atoms, 84 k-points, spin-polarised): 29 s (bands at 15 k-points) and 60 s (bands at 75 k-points) on 16 vCPUs (AMD EPYC).", "PBEsol+U DFPT permittivity and Born charges with their ground state (44 atoms, 20 k-points, further k-points of its own for the field's response, spin-polarised): 82 s on 16 vCPUs (Intel Xeon).", "phonopy, phonon spectrum and thermal properties from given force constants (22 atoms): 7 s on 4 vCPUs (AMD EPYC).", "phonopy, phonon density of states from given force constants (22 atoms): 4 s on 4 vCPUs (AMD EPYC).", "phonopy, phonon dispersion from given force constants (22 atoms): 2 s on 4 vCPUs (AMD EPYC).", "Together these used 28 vCPU-hours."]}}